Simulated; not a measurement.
{"formula": "RhPt", "space_group": "Pmmn", "property": "orbital make-up of the electronic states", "method": {"name": "r²SCAN, with Löwdin's projections of the states", "program": "our DFT code", "known_error": "In our tests on 61 crystals, our DFT code and VASP agreed within 0.05 eV on a centre and 1 point on a share nine times in ten, but another choice of orbitals often changes a share by 10 to 60% of itself, and typically moves a centre by 0.1 eV, or by 0.3 for an early metal's d and 0.7 for a metal's p."}, "notes": ["Our DFT code projects the states on free atoms' orbitals, made orthogonal by Löwdin's method, and our own script averages over energy, so counts and shares are approximate.", "The values leave out spin–orbit coupling."], "caution": "Some of these results are doubtful; see the notes after them.", "structure": {"origin_choice": 2, "cell": {"a": 2.736, "b": 3.865, "c": 5.489}, "sites": [["Rh", "2a", 0.25, 0.25, 0.1195], ["Pt", "2a", 0.25, 0.25, 0.63]], "relaxed_in": "r²SCAN", "starting_structure": "a calculated one from the Alexandria database"}, "values": {"filled_shells": null, "shares_at_the_fermi_level_percent": null}, "ground_state": {"method": "r²SCAN", "program": "our DFT code", "energy_above_hull_meV_per_atom": 11, "magnetic_order": "ferromagnetic", "kind_of_order_is_decided_in_this_method": false}, "notes_on_the_results": {"notes": ["A run for this analysis departs from the ground state's: a moment differs by 0.18 μB. So one of the two isn't converged, or they are in different states. For that reason its figures, which follow, don't count as the crystal's values. Filled states per atom, of the shells that this analysis covers, with their centre, and in brackets their mean energies around the 10% and the 90% mark: Rh 4d, 8.1 electrons at −2.94 eV (−5.68 to −0.58); Pt 5d, 8.9 electrons at −3.74 eV (−6.21 to −0.88). Energies are from the Fermi level, and states are counted down to −12 eV. A shell may have gaps between its marks, and a little weight in a distant band can pull either one far out.", "A run for this analysis departs from the ground state's: a moment differs by 0.18 μB. So one of the two isn't converged, or they are in different states. For that reason its figures, which follow, don't count as the crystal's values. States at the Fermi level, per eV and per atom of each element: Rh 4d 1.883 and Pt 5d 1.206. So the states there are 59% Rh 4d, 38% Pt 5d and 3% in other orbitals. All the states, of both spins, per eV and atom: 1.596 at the Fermi level. Below it they average 1.384 over 0.3 eV and 1.232 over 1.5 eV, and above it 1.698 and 0.825. Within 1.5 eV of the Fermi level, and averaged over about 0.1 eV, that density is highest (1.70) at +0.25 eV. It is lowest (0.25) at the upper end of that range.", "The remaining notes are on the crystal's structure and ground state.", "The crystal lies 11 meV per atom above another structure of this formula, one from Alexandria in space group I4_1/amd.", "The magnetic order is undecided, since the lowest states are too close to rank with confidence. DFT often gives a metal weak moments that the real one lacks, so this one's may not be real.", "The moments vanish in a run with spin–orbit coupling, so the magnetic order that is given may exist only without it."]}, "run_times": {"this_property": ["Our DFT code, r²SCAN single point with density of states, 2 runs (4 atoms, 4,896-point k-mesh for the density of states, spin-polarised): 32 s (819 k-points) and 68 s (2,800 k-points) on 16 vCPUs (Intel Xeon)."]}}